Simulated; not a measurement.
{"formula": "Nb2Co2AlBi", "space_group": "I-42d", "property": "effective masses", "method": {"name": "r²SCAN without spin–orbit coupling or phonons, as the bare bands' conductivity masses, averaged over each edge's carriers at 300 K", "program": "The DFT code and BoltzTraP2 26.3.1", "known_error": "We have no test on the edges of a gap that may lie between d levels, whose masses depend strongly on the functional."}, "notes": ["A carrier's mass is the harmonic mean over directions.", "The distance to the next band is the least at one k-point, among the states within 0.1 eV of the edge.", "Spin–orbit coupling on its heavy atoms can change the masses markedly.", "Spin–orbit coupling splits a degenerate valence top, and can make the holes' density-of-states mass lighter.", "Coordinates of k are in the reciprocal axes of the conventional cell.", "The remaining notes are on the crystal's structure and ground state.", "r²SCAN puts the magnetic metals Cr, Fe and Co too low in energy beside many of their compounds, so one that has been made can seem unstable, most of all where that element is among its competing phases.", "In an intermetallic compound, boride, carbide or silicide of a transition metal, the gap in r²SCAN can be too wide as well as too narrow."], "caution": "Some of these results are doubtful; see the notes after them.", "structure": {"cell": {"a": 5.896, "c": 11.782}, "sites": [["Nb", "8c", 0, 0, 0.2409], ["Co", "8d", 0.2343, 0.25, 0.125], ["Al", "4a", 0, 0, 0], ["Bi", "4b", 0, 0, 0.5]], "relaxed_in": "r²SCAN", "starting_structure": "a calculated one from the Open Quantum Materials Database"}, "values": {"electron_mass_mₑ": 0.79, "electron_masses_by_direction_mₑ": {"in the ab plane": 0.87, "along c": 0.66}, "electron_density_of_states_mass_mₑ": 1.2, "effective_density_of_conduction_states_at_300_K_per_cm3": 3.3e+19, "conduction_bottom_at": "zone-boundary point k = (0, 0, 1)", "distance_to_the_next_conduction_band_eV": 0.0, "hole_mass_mₑ": 0.98, "hole_masses_by_direction_mₑ": {"in the ab plane": 0.78, "along c": 2.0}, "hole_density_of_states_mass_mₑ": 1.7, "effective_density_of_valence_states_at_300_K_per_cm3": 5.4e+19, "valence_top_at": "Γ", "distance_to_the_next_valence_band_eV": 0.0}, "ground_state": {"method": "r²SCAN", "program": "dft", "energy_above_hull_meV_per_atom": 144, "magnetic_order": "none"}, "notes_on_the_results": {"notes": ["Two bands meet at the valence top, to within 5 meV.", "HSE06 puts the conduction bottom at Γ, so the electrons' masses may differ from these."]}, "run_times": {"this_property": ["r²SCAN single point with band energies, 2 runs (12 atoms, 75 k-points): 11 s (bands at 1 k-point) and 17 s (bands at 30 k-points) on 4 vCPUs (AMD EPYC).", "r²SCAN single point with band energies, 5 runs (12 atoms, 75 k-points): from 14 s (bands at 128 k-points) to 78 s (bands at 320 k-points) on 16 vCPUs, summing to 2.9 min.", "BoltzTraP2, band interpolation and Boltzmann transport (12 atoms, 14 bands, 558 irreducible k-points): 27 s on 4 vCPUs (AMD EPYC).", "Together these used 50 vCPU-minutes."]}}